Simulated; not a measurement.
{"formula": "CsBeI3", "space_group": "C2/m", "property": "relaxed structure and formation energy", "method": {"name": "r²SCAN+rVV10", "program": "our DFT code"}, "notes": ["A learned potential took the relaxation's first steps, and DFT finished it. No distortion of lower symmetry was looked for, except any that an order of spins or orbitals brings, so the crystal may be unstable against one.", "The values with spin–orbit coupling rest on a further run, with no atom moved. All the others leave it out. In our tests on six compounds, our DFT code and VASP differed by 0.01 eV per atom on average in the coupling's effect on the formation energy.", "The hull is built from a list of measured and predicted phases of these elements, in the same method. Most of those were relaxed by a learned potential and then loosely by DFT, which in a few left the potential's cell as it was.", "A label such as I1 counts that element's sites, in the structure's order.", "The formation energy is relative to bcc Cs, hcp Be and solid I₂.", "The gap of a halide in r²SCAN+rVV10 is typically 25 to 35% too narrow, by our tests.", "With spin–orbit coupling a gap in r²SCAN+rVV10 is usually too narrow, so it needn't be nearer the real one than the gap without."], "values": {"formation_energy_eV_per_atom": -1.147, "energy_above_hull_meV_per_atom": 0, "cohesive_energy_eV_per_atom": 2.95, "band_gap_eV": 4.56, "gap_is_direct": false, "least_direct_gap_eV": 4.59, "density_g_per_cm3": 4.39, "volume_Å3_per_atom": 39.51, "magnetic_order": "none", "formation_energy_with_spin_orbit_eV_per_atom": -1.13, "band_gap_with_spin_orbit_eV": 4.32, "least_direct_gap_with_spin_orbit_eV": 4.34, "dimensions_of_bonding": 3, "is_polar": false, "nearest_neighbours_Å": {"Be–I": 2.38, "Cs–I": 3.88}, "neighbours": {"Cs": "10 I at 3.88 to 4.37 Å [2 more I at 5.24 Å]", "Be": "4 I (2 at 2.38 and 2 at 2.46 Å) [BeI₄ tetrahedron, angles 100 to 113°]", "I1": "2 Be at 2.46 Å (80° apart) and 2 Cs at 3.97 and 4.37 Å", "I2": "1 Be at 2.38 Å and 4 Cs at 3.88 to 4.19 Å"}, "shortest_distances_of_other_pairs_Å": {"Be–Be": 3.18}, "lowest_mixture_of_other_formulas": [{"formula": "CsBe2I5", "space_group": "C2", "share_of_atoms": 0.533, "formation_energy_eV_per_atom": -0.96, "structure_is_by_analogy": true}, {"formula": "Cs2BeI4", "space_group": "Pnma", "share_of_atoms": 0.467, "formation_energy_eV_per_atom": -1.355, "structure_is_by_analogy": true}], "energy_above_that_mixture_meV_per_atom": -2}, "structure": {"cell": {"a": 12.419, "b": 10.343, "c": 6.156, "beta": 92.19}, "sites": [["Cs", "4i", 0.1691, 0, 0.74], ["Be", "4g", 0, 0.3463, 0], ["I", "4i", 0.3952, 0, 0.213], ["I", "8j", 0.114, 0.2189, 0.2344]], "relaxed_in": "r²SCAN+rVV10", "before_relaxation": {"source": "a guess, made by putting other elements into another crystal's structure, and relaxing or resizing it with learned potentials", "space_group": "C2/m", "cell": {"a": 12.791, "b": 10.349, "c": 6.282, "beta": 92.3}, "sites": [["Cs", "4i", 0.1712, 0, 0.7408], ["Be", "4g", 0, 0.3462, 0], ["I", "4i", 0.3973, 0, 0.2068], ["I", "8j", 0.1109, 0.219, 0.2299]]}}, "notes_on_the_results": {"notes": ["Through its 4 I, Be shares an edge with 1 Be. That count leaves out Cs.", "An estimate puts this formula's other structure higher. It rests on a stored DFT result in our DFT code's r²SCAN, shifted by a fit to the scale of our DFT code's r²SCAN+rVV10. Only the shift depends on a structure that a learned potential relaxed. The nearest is in space group P6_3/mmc, and is estimated to lie about 220 meV per atom higher.", "The relaxed crystal is itself among the listed phases, one built by analogy with a form of CsHgI₃.", "No moments survive from a start with parallel spins.", "The band gap is indirect, from Γ to a point near k = (0.08, 0.32, 0). At their nearest, the two edges' k-points lie 0.20 Å⁻¹ apart. The least direct gap lies at Γ. Here k is in the reciprocal axes of the conventional cell."], "on_the_method": {"known_error": "On compounds with a large volume per atom in our tests, it missed measured formation enthalpies by 0.06 eV per atom and volumes by 1.7% on average. Its competing phases and elements may have used any of our builds. Put on one zero, their energies agreed within 0.13 meV per atom in nine of ten, but about one magnetic run in fifty ended in another state."}}, "run_times": {"relaxation_and_ground_state": ["The learned potential PET-MAD, first guess at the structure, which DFT may not use (10 atoms): 13 s on 4 vCPUs (AMD EPYC).", "Our DFT code, r²SCAN+rVV10 single point, 2 runs (10 atoms): 10 s (16 k-points) and 16 s (24 k-points, spin-polarised) on 4 vCPUs (Intel Xeon).", "Our DFT code, r²SCAN+rVV10 relaxation, 2 runs (10 atoms): 11 s (24 k-points, 7 steps) and 15 s (90 k-points, 2 steps) on 16 vCPUs (Intel Xeon).", "Our DFT code, r²SCAN+rVV10 single point with band energies (10 atoms, 30 k-points, bands at 45 k-points): 12 s on 16 vCPUs (Intel Xeon).", "Our DFT code, r²SCAN+rVV10 single point with band energies (10 atoms, 30 k-points, bands at 13 k-points): 14 s on 4 vCPUs (Intel Xeon).", "Our DFT code, r²SCAN+rVV10+SOC single point with band energies, 2 runs (10 atoms, 16 k-points): 13 s (bands at 12 k-points) and 24 s (with a search for the band edges over many further k-points) on 16 vCPUs (Intel Xeon).", "Together these used 24 vCPU-minutes."]}}